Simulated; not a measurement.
{"formula": "Bi4Te3", "space_group": "R-3m", "property": "Seebeck coefficient against doping and temperature", "of": {"carriers": "holes"}, "method": {"name": "Boltzmann equation at a constant relaxation time, on r²SCAN's bands with spin–orbit coupling and without rVV10", "program": "The DFT code and BoltzTraP2 26.3.1", "known_error": "In our tests on six undoped semimetals at 300 K, it had the wrong sign in four, and missed the measured coefficients by 9 to 177 μV/K. In our tests on 18 doped crystals with gaps under 1 eV in r²SCAN, it missed 76 measured coefficients by 24 μV/K in the median, and nine in ten by under 100."}, "notes": ["BoltzTraP2 interpolated the bands from 585 k-points that symmetry leaves distinct, and misses further points near the edges by about 3 meV.", "Each mass is that of one parabolic band with as many holes and the same conductivity or Seebeck coefficient. Those are of the holes alone, and count the undoped crystal's own among them.", "The values without an axis are for grains of all orientations side by side.", "While one sign of carrier conducts, the coefficient depends on how the relaxation time changes with energy, and not on its length. The second set of values has scattering in proportion to the density of states, which in doped crystals missed measurements by more, nearly always falling short, and sometimes had the wrong sign. Among undoped semimetals it had the measured sign in CoSi, NbP, NbAs and TaAs, but on r²SCAN's bands not in Fe₂VAl.", "Doping only moves the Fermi level in the static crystal's bands, which is crude at 10²¹ per cm³. Phonon drag and polarons are left out, and whether the crystal can be so doped or so heated isn't calculated."], "caution": "Some of these results are doubtful; see the notes after them.", "structure": {"cell": {"a": 4.449, "c": 42.438}, "sites": [["Bi", "6c", 0, 0, 0.1472], ["Bi", "6c", 0, 0, 0.2863], ["Te", "3a", 0, 0, 0], ["Te", "6c", 0, 0, 0.4205]], "relaxed_in": "r²SCAN+rVV10", "starting_structure": "a measured one from the Crystallography Open Database"}, "values": {"net_doping_per_cm3": [1e+18, 1e+19, 1e+20, 1e+21], "seebeck_coefficient_microvolt_per_K": {"300 K": [-90, -65, 112, 23], "600 K": [-72, -57, 79, 49], "900 K": [-54, -48, 8, 69]}, "seebeck_coefficient_with_scattering_by_density_of_states_microvolt_per_K": {"300 K": [-59, -52, 6, 16], "600 K": [-39, -38, -22, 18], "900 K": [-27, -27, -25, 13]}, "seebeck_coefficient_by_axis_microvolt_per_K": {"a": {"300 K": [-85, -58, 112, 21], "600 K": [-63, -49, 83, 46], "900 K": [-45, -39, 16, 65]}, "c": {"300 K": [-114, -99, 115, 34], "600 K": [-114, -102, 54, 67], "900 K": [-97, -92, -28, 90]}}, "conductivity_over_relaxation_time_1e18_per_ohm_m_s": {"300 K": [6.6, 5.8, 12, 67], "600 K": [13, 13, 14, 62], "900 K": [23, 23, 23, 56]}, "conductivity_over_relaxation_time_by_axis_1e18_per_ohm_m_s": {"a": {"300 K": [8.3, 7.3, 16, 85], "600 K": [17, 16, 18, 78], "900 K": [29, 29, 29, 71]}, "c": {"300 K": [3.3, 2.7, 4.3, 31], "600 K": [6.6, 6.3, 5.9, 29], "900 K": [12, 12, 11, 28]}}, "undoped_seebeck_coefficient_microvolt_per_K": {"300 K": -92, "600 K": -73, "900 K": -54}, "undoped_seebeck_coefficient_with_scattering_by_density_of_states_microvolt_per_K": {"300 K": -59, "600 K": -39, "900 K": -27}, "undoped_seebeck_coefficient_by_axis_microvolt_per_K": {"a": {"300 K": -87, "600 K": -65, "900 K": -45}, "c": {"300 K": -115, "600 K": -116, "900 K": -98}}, "undoped_conductivity_over_relaxation_time_1e18_per_ohm_m_s": {"300 K": 6.8, "600 K": 13, "900 K": 23}, "undoped_conductivity_over_relaxation_time_by_axis_1e18_per_ohm_m_s": {"a": {"300 K": 8.5, "600 K": 17, "900 K": 29}, "c": {"300 K": 3.4, "600 K": 6.7, "900 K": 12}}, "undoped_carriers_of_each_sign_per_cm3": {"300 K": 1.4e+19, "600 K": 4.3e+19, "900 K": 1.1e+20}, "fermi_level_below_the_valence_band_top_eV": {"300 K": [0.03, 0.05, 0.15, 0.33], "600 K": [0.04, 0.05, 0.11, 0.33], "900 K": [0.05, 0.05, 0.09, 0.31]}, "conductivity_mass_in_electron_masses": {"300 K": [0.29, 0.29, 0.24, 0.42], "600 K": [0.28, 0.28, 0.29, 0.46], "900 K": [0.34, 0.34, 0.35, 0.51]}, "seebeck_mass_in_electron_masses": {"300 K": [0.56, 0.58, 0.96, 0.77], "600 K": [0.91, 0.92, 1.0, 0.84], "900 K": [0.99, 0.99, 1.0, 0.87]}, "highest_power_factor_over_relaxation_time_1e10_W_per_m_K2_s": {"300 K": 20, "600 K": 34, "900 K": 32}, "doping_at_that_power_factor_per_cm3": {"300 K": 2e+20, "600 K": 4e+20, "900 K": 6e+20}, "seebeck_coefficient_at_that_power_factor_microvolt_per_K": {"300 K": 92, "600 K": 105, "900 K": 87}, "with_a_coefficient_of_at_least_100_microvolt_per_K": {"highest_power_factor_over_relaxation_time_1e10_W_per_m_K2_s": {"300 K": 19}, "doping_at_that_power_factor_per_cm3": {"300 K": 2e+20}, "seebeck_coefficient_at_that_power_factor_microvolt_per_K": {"300 K": 101}}, "overlap_of_these_bands_eV": 0.08}, "ground_state": {"method": "r²SCAN+rVV10", "program": "dft", "energy_above_hull_meV_per_atom": 0, "magnetic_order": "none"}, "notes_on_the_results": {"notes": ["The undoped crystal's own electrons and holes change the coefficient by 10 μV/K or more up to 10¹⁹ per cm³ at 300 K, up to 10²⁰ at 600 K and up to 10²⁰ at 900 K, and the second set's often at heavier doping and lower temperature too. Those values, of which some even have their sign reversed, hang on the overlap, and on giving electrons and holes the same relaxation time. r²SCAN can close a real gap.", "The bands have an overlap of 0.08 eV, against a gap or overlap of under 0.05 eV without spin–orbit coupling. A narrow gap or an overlap can change much with the method, and these results with it.", "Within 0.3 eV of their top, the valence bands have maxima at the zone-boundary point k = (0, 0, 1.5) (one valley) and at a point near k = (0.23, 0, 1.48) (6 valleys, 0.12 eV lower). Here k is in the reciprocal axes of the conventional cell. Valleys with a barrier of under 15 meV between them count as one.", "If the real crystal has a gap, even HSE06 may leave it too narrow or closed, since the structure was relaxed without one, which can move the bonds that set it.", "The undoped values hang on the overlap, and the coefficient above all on the assumption that electrons and holes have the same relaxation time.", "The highest power factor is sought among the dopings of 10¹⁷ to 10²¹ per cm³ that give the coefficient the carriers' own sign, and leave the Fermi level within 0.5 eV of the overlap. At 300 and 900 K its coefficient is under 100 μV/K in size, so the carriers' own conduction of heat would leave a poor thermoelectric.", "The remaining notes are on the crystal's structure and ground state.", "The ground state's bands, in r²SCAN+rVV10, touch or overlap only slightly, and that functional can close a real gap."]}, "run_times": {"this_property": ["r²SCAN single point, 2 runs (7 atoms): 4 s (49 k-points) and 7 s (169 k-points) on 4 vCPUs (AMD EPYC).", "r²SCAN single point with band energies, 5 runs (7 atoms, 98 k-points): from 11 s (bands at 35 k-points) to 16 s (bands at 60 k-points) on 4 vCPUs (AMD EPYC), summing to 68 s.", "r²SCAN single point with band energies (7 atoms, 98 k-points, bands at 341 k-points): 17 s on 16 vCPUs (AMD EPYC).", "r²SCAN+SOC single point with band energies, 4 runs (7 atoms, 100 k-points): from 32 s (bands at 21 k-points) to 3.6 min (bands at 219 k-points) on 16 vCPUs, summing to 8.5 min.", "BoltzTraP2, band interpolation and Boltzmann transport (7 atoms, 8 bands, 585 irreducible k-points): 13 s on 4 vCPUs (AMD EPYC).", "BoltzTraP2, band interpolation and search for valleys (7 atoms, 8 bands, 585 irreducible k-points): 11 s on 4 vCPUs (AMD EPYC).", "Together these used 2.5 vCPU-hours."]}}